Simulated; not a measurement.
{"series": "Ions by the loss of SH from SiHₙ(SH), in the gas", "what_changes": "the number of H ligands, n", "about": "These values are gathered from the members' own records, and the series may have further members that aren't given here. A pair of members is compared in the methods that have both. The methods disagree on it if two put it in opposite orders, each by more than any stated margin, and it's otherwise too close to tell if one is within that margin. Signs are counted likewise. A percentage is null where the mean size is within the margin. Agreement between methods doesn't show that they're right.", "quantities": [{"quantity": "the threshold at 0 K of dissociative attachment, with the electron on what is lost, in eV", "methods_and_checks": ["A threshold is the least energy that an electron has to bring for the parts at rest, with no barrier or resonance calculated, and a negative one means that the step gives out energy. Single points in PySCF, in a triple-zeta basis with diffuse functions (quadruple zeta for CCSD(T)), on ωB97X-D3(BJ) structures, with a shared spin–orbit shift and, unless the value is vertical, zero-point energy. A member may never have been made. Each ion has the lowest form that any start reached. Other isomers weren't searched for, and may lie lower. Thresholds of attachment aren't checked against measurements."], "members": [{"member": "e⁻ + SiH(SH) → SiH + SH⁻", "ωB97M-V": 1.6, "PBE0-D3(BJ)": 1.62, "r²SCAN-D4": 1.6, "B2GP-PLYP-D3(BJ)": 1.57, "CCSD(T)": 1.53}, {"member": "e⁻ + SiH2(SH) → SiH2 + SH⁻", "ωB97M-V": 0.48, "PBE0-D3(BJ)": 0.87, "r²SCAN-D4": 0.96, "B2GP-PLYP-D3(BJ)": 0.7, "CCSD(T)": 0.55}, {"member": "e⁻ + SiH3(SH) → SiH3 + SH⁻", "ωB97M-V": 1.5, "PBE0-D3(BJ)": 1.45, "r²SCAN-D4": 1.35, "B2GP-PLYP-D3(BJ)": 1.48, "CCSD(T)": 1.44}], "agreement": {"margin": 0.05, "all methods": {"on_each_member's_sign": {"agree": 3, "disagree": 0}, "on_each_pair's_order": {"agree": 3, "disagree": 0}}, "PBE0-D3(BJ) against ωB97M-V": {"on_each_member's_sign": {"agree": 3, "disagree": 0}, "on_each_pair's_order": {"agree": 3, "disagree": 0}, "mean_difference": 0.12, "mean_absolute_difference_as_percent_of_the_mean_size": 12.8, "mean_absolute_difference_in_changes_between_members_as_percent_of_their_mean_size": 39.3}, "r²SCAN-D4 against ωB97M-V": {"on_each_member's_sign": {"agree": 3, "disagree": 0}, "on_each_pair's_order": {"agree": 3, "disagree": 0}, "mean_difference": 0.11, "mean_absolute_difference_as_percent_of_the_mean_size": 17.6, "mean_absolute_difference_in_changes_between_members_as_percent_of_their_mean_size": 56.2}, "B2GP-PLYP-D3(BJ) against ωB97M-V": {"on_each_member's_sign": {"agree": 3, "disagree": 0}, "on_each_pair's_order": {"agree": 3, "disagree": 0}, "mean_difference": 0.0567, "mean_absolute_difference_as_percent_of_the_mean_size": 7.5, "mean_absolute_difference_in_changes_between_members_as_percent_of_their_mean_size": 22.3}, "CCSD(T) against ωB97M-V": {"on_each_member's_sign": {"agree": 3, "disagree": 0}, "on_each_pair's_order": {"agree": 3, "disagree": 0}, "mean_difference": -0.02, "mean_absolute_difference_as_percent_of_the_mean_size": 5.6, "mean_absolute_difference_in_changes_between_members_as_percent_of_their_mean_size": 12.5}}}, {"quantity": "the threshold at 0 K of dissociative ionisation, in eV", "methods_and_checks": ["A threshold is the least energy that an electron has to bring for the parts at rest, with no barrier or resonance calculated, and a negative one means that the step gives out energy. Single points in PySCF, in a triple-zeta basis with diffuse functions (quadruple zeta for CCSD(T)), on ωB97X-D3(BJ) structures, with a shared spin–orbit shift and, unless the value is vertical, zero-point energy. A member may never have been made. Each ion has the lowest form that any start reached. Other isomers weren't searched for, and may lie lower. The check that follows covers only the members that are marked as within it. On 16 measured thresholds of dissociative ionisation (of halomethanes, three hydrides and three carbonyls), ωB97M-V is off by a mean of 0.25 eV (2.1%), which passes the limit of 3% that was set beforehand, as do its trends."], "members": [{"member": "e⁻ + SiH(SH) → SiH⁺ + SH + 2 e⁻", "ωB97M-V": 11.6, "PBE0-D3(BJ)": 11.89, "r²SCAN-D4": 12.01, "B2GP-PLYP-D3(BJ)": 11.62, "CCSD(T)": 11.69}, {"member": "e⁻ + SiH2(SH) → SiH2⁺ + SH + 2 e⁻", "ωB97M-V": 11.79, "PBE0-D3(BJ)": 12.0, "r²SCAN-D4": 12.04, "B2GP-PLYP-D3(BJ)": 11.78, "CCSD(T)": 11.9}, {"member": "e⁻ + SiH3(SH) → SiH3⁺ + SH + 2 e⁻", "ωB97M-V": 11.74, "PBE0-D3(BJ)": 11.87, "r²SCAN-D4": 11.9, "B2GP-PLYP-D3(BJ)": 11.67, "CCSD(T)": 11.79}], "agreement": {"margin": 0.05, "all methods": {"on_each_member's_sign": {"agree": 3, "disagree": 0}, "on_each_pair's_order": {"agree": 0, "disagree": 1, "too_close_to_tell": 2}}, "PBE0-D3(BJ) against ωB97M-V": {"on_each_member's_sign": {"agree": 3, "disagree": 0}, "on_each_pair's_order": {"agree": 1, "disagree": 0, "too_close_to_tell": 2}, "mean_difference": 0.21, "mean_absolute_difference_as_percent_of_the_mean_size": 1.8, "mean_absolute_difference_in_changes_between_members_as_percent_of_their_mean_size": 84.2}, "r²SCAN-D4 against ωB97M-V": {"on_each_member's_sign": {"agree": 3, "disagree": 0}, "on_each_pair's_order": {"agree": 0, "disagree": 1, "too_close_to_tell": 2}, "mean_difference": 0.273, "mean_absolute_difference_as_percent_of_the_mean_size": 2.3, "mean_absolute_difference_in_changes_between_members_as_percent_of_their_mean_size": 131.6}, "B2GP-PLYP-D3(BJ) against ωB97M-V": {"on_each_member's_sign": {"agree": 3, "disagree": 0}, "on_each_pair's_order": {"agree": 1, "disagree": 0, "too_close_to_tell": 2}, "mean_difference": -0.02, "mean_absolute_difference_as_percent_of_the_mean_size": 0.3, "mean_absolute_difference_in_changes_between_members_as_percent_of_their_mean_size": 47.4}, "CCSD(T) against ωB97M-V": {"on_each_member's_sign": {"agree": 3, "disagree": 0}, "on_each_pair's_order": {"agree": 2, "disagree": 0, "too_close_to_tell": 1}, "mean_difference": 0.0833, "mean_absolute_difference_as_percent_of_the_mean_size": 0.7, "mean_absolute_difference_in_changes_between_members_as_percent_of_their_mean_size": 31.6}}}, {"quantity": "the threshold at 0 K of dissociative attachment, with the electron on what remains, in eV", "methods_and_checks": ["A threshold is the least energy that an electron has to bring for the parts at rest, with no barrier or resonance calculated, and a negative one means that the step gives out energy. Single points in PySCF, in a triple-zeta basis with diffuse functions (quadruple zeta for CCSD(T)), on ωB97X-D3(BJ) structures, with a shared spin–orbit shift and, unless the value is vertical, zero-point energy. A member may never have been made. Each ion has the lowest form that any start reached. Other isomers weren't searched for, and may lie lower. Thresholds of attachment aren't checked against measurements."], "members": [{"member": "e⁻ + SiH(SH) → SiH⁻ + SH", "ωB97M-V": 2.74, "PBE0-D3(BJ)": 2.46, "r²SCAN-D4": 2.34, "B2GP-PLYP-D3(BJ)": 2.61, "CCSD(T)": 2.53}, {"member": "e⁻ + SiH2(SH) → SiH2⁻ + SH", "ωB97M-V": 1.77, "PBE0-D3(BJ)": 1.82, "r²SCAN-D4": 1.79, "B2GP-PLYP-D3(BJ)": 1.85, "CCSD(T)": 1.73}, {"member": "e⁻ + SiH3(SH) → SiH3⁻ + SH", "ωB97M-V": 2.32, "PBE0-D3(BJ)": 2.33, "r²SCAN-D4": 2.29, "B2GP-PLYP-D3(BJ)": 2.41, "CCSD(T)": 2.32}], "agreement": {"margin": 0.05, "all methods": {"on_each_member's_sign": {"agree": 3, "disagree": 0}, "on_each_pair's_order": {"agree": 2, "disagree": 0, "too_close_to_tell": 1}}, "PBE0-D3(BJ) against ωB97M-V": {"on_each_member's_sign": {"agree": 3, "disagree": 0}, "on_each_pair's_order": {"agree": 3, "disagree": 0}, "mean_difference": -0.0733, "mean_absolute_difference_as_percent_of_the_mean_size": 5.0, "mean_absolute_difference_in_changes_between_members_as_percent_of_their_mean_size": 34.0}, "r²SCAN-D4 against ωB97M-V": {"on_each_member's_sign": {"agree": 3, "disagree": 0}, "on_each_pair's_order": {"agree": 2, "disagree": 0, "too_close_to_tell": 1}, "mean_difference": -0.137, "mean_absolute_difference_as_percent_of_the_mean_size": 6.6, "mean_absolute_difference_in_changes_between_members_as_percent_of_their_mean_size": 43.3}, "B2GP-PLYP-D3(BJ) against ωB97M-V": {"on_each_member's_sign": {"agree": 3, "disagree": 0}, "on_each_pair's_order": {"agree": 3, "disagree": 0}, "mean_difference": 0.0133, "mean_absolute_difference_as_percent_of_the_mean_size": 4.4, "mean_absolute_difference_in_changes_between_members_as_percent_of_their_mean_size": 22.7}, "CCSD(T) against ωB97M-V": {"on_each_member's_sign": {"agree": 3, "disagree": 0}, "on_each_pair's_order": {"agree": 3, "disagree": 0}, "mean_difference": -0.0833, "mean_absolute_difference_as_percent_of_the_mean_size": 3.7, "mean_absolute_difference_in_changes_between_members_as_percent_of_their_mean_size": 21.6}}}]}